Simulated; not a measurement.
{"formula": "AgBF4", "space_group": "Pnma", "property": "lattice thermal conductivity", "of": {"temperature_K": 300}, "method": {"name": "the phonons' Boltzmann equation with three-phonon, four-phonon and isotope scattering, and wave-like tunnelling between branches, on forces from r²SCAN", "program": "The DFT code, phono3py 4.13 and FourPhonon 1.3, with our own scripts for the force constants", "known_error": "In our tests near 300 K, some in PBEsol, crystals that were too anharmonic for this method or had imaginary modes came out at 0.3 to 4 times the measured value."}, "notes": ["An element's sites are numbered in the order in which the structure lists them.", "Wavevectors q are in the reciprocal axes of the conventional cell.", "The remaining notes are on the crystal's structure and ground state.", "r²SCAN puts Cu's and Ag's filled d levels too high, so such a compound's gap is typically 1 to 2 eV too narrow, and can close."], "caution": "Some of these results are doubtful; see the notes after them.", "values": {"conductivity_W_per_m_K": null}, "structure": {"cell": {"a": 8.016, "b": 5.25, "c": 6.709}, "sites": [["Ag", "4c", 0.1791, 0.25, 0.1675], ["B", "4c", 0.0665, 0.25, 0.6847], ["F", "4c", 0.2008, 0.25, 0.5523], ["F", "4c", 0.4153, 0.25, 0.9164], ["F", "8d", 0.0768, 0.0321, 0.8076]], "relaxed_in": "r²SCAN", "starting_structure": "a measured one from the Crystallography Open Database"}, "ground_state": {"method": "r²SCAN", "program": "dft", "energy_above_hull_meV_per_atom": 0, "magnetic_order": "none"}, "notes_on_the_results": {"notes": ["The conductivity isn't settled, since at 300 K the calculated widths of its phonons are on average 41.6% of their frequencies, counting none as over 100%, and we trust this perturbation theory only up to 8%. Without four-phonon scattering, whose calculated rates are unsure once they are so high, the mean width would be 10.4%. The fitted force constants give no imaginary phonon.", "The solution itself came to 0.58 W/(m K), as a mean over directions. That and the figures below may be far off, and count as no values. In our tests, crystals that were too anharmonic mostly came out at 0.4 to 0.9 times their measured conductivities, but CuI at 4 times. The force constants were fitted to the forces in 58 randomly displaced supercells, with Born charges found by perturbation theory with r²SCAN.", "By direction, the solution came to 0.57 W/(m K) along a, 0.61 along b and 0.55 along c.", "The heat capacity is 2.56 MJ/(m³ K). In displacements as large as classical thermal motion's, the cubic forces are 15% of the harmonic ones. The strongest bonds set that figure, which says little of a loosely held atom. Over all the modes, most of which carry little heat, the phonons' widths are on average 41.6% of their frequencies, and would be 10.4% without four-phonon scattering. Four-phonon collisions make 62% of the scattering of those that carry the heat.", "Half of the heat is carried by phonons below 42 cm⁻¹, and nine tenths below 367, in a spectrum that reaches 1174 and whose widest gap runs from 536 to 768. Half is carried by free paths of over 0.50 nm, in modes that hold 4.1% of the heat capacity. Half is carried by phonons that are faster than 1.3 km/s, and half by those that live longer than 0.70 ps. These medians follow whichever modes still carry the heat, so more scattering can raise them.", "By frequency, in steps of 100 cm⁻¹ from zero, the shares of the heat are 68, 11, 0, 12, 0 and 6%, with 3% above 600. By branch, counted from the lowest at each wavevector, the first 6 carry 16, 25, 7, 3, 4 and 2%, and the other 66 together 44%.", "These are the 8 modes with the largest shares of the heat on this mesh of 245 wavevectors, each with its number of equivalent wavevectors, its frequency, speed and lifetime, and their joint share: branch 2 at q = (0, 0, 1/7), ×2, 13 cm⁻¹, 1.8 km/s, 6.5 ps, 4.0%; branch 2 at q = (1/5, 1/7, 0), ×4, 18 cm⁻¹, 1.4 km/s, 4.1 ps, 3.3%; branch 2 at q = (1/5, 0, 0), ×2, 14 cm⁻¹, 1.7 km/s, 4.5 ps, 3.2%; branch 3 at q = (0, 1/7, 0), ×2, 30 cm⁻¹, 3.1 km/s, 1.1 ps, 2.7%; branch 1 at q = (1/5, 0, 0), ×2, 14 cm⁻¹, 1.6 km/s, 3.6 ps, 2.3%; branch 2 at q = (1/5, 0, 1/7), ×4, 19 cm⁻¹, 1.7 km/s, 2.1 ps, 2.2%; branch 2 at q = (1/5, 1/7, 1/7), ×8, 23 cm⁻¹, 1.8 km/s, 0.83 ps, 1.9%; branch 3 at q = (1/5, 0, 0), ×2, 29 cm⁻¹, 3.4 km/s, 0.70 ps, 1.8%. The modes nearest Γ also stand for the longer waves that the mesh misses, so their shares, and those of the lowest frequencies, depend on the mesh. The four-phonon rates are sampled at random, so the lifetime and share of a mode that is scattered mostly that way can be far off.", "It would be 65% higher without four-phonon scattering, the same with one isotope of each element, and the same by relaxation times, which treat every collision as resisting the flow. Tunnelling between modes gives 83% of it, or 0.48 W/(m K), which is left out of the shares of the heat above. Our own correction for the longest sound waves, which phono3py's mesh samples poorly, gives 2% of the conductivity. In grains of 100 nm, whose walls scatter every phonon, it is 0.57 W/(m K), or 98% as much. Of the heat in those grains, tunnelling aside, half is carried below 43 cm⁻¹ and nine tenths below 367, and the lowest three branches carry 46%. With the bulk crystal's tunnelling, the conductivity within such a grain is 0.57 W/(m K) along a, 0.61 along b and 0.55 along c. Tunnelling isn't calculated again for the mean values without four-phonon scattering, with one isotope of each element and in grains, but is held at 0.48 W/(m K).", "By the fitted force constants, the lowest optical mode at Γ is 29 cm⁻¹, moving the atoms mostly along b, with 67% of its kinetic energy on Ag and 31% on F (30% on F3); and the lowest mode of the waves that double the cell, at q = (0, 0, 1/2), is 20 cm⁻¹, moving the atoms mostly along b, with 63% of its kinetic energy on Ag and 34% on F (28% on F3). Under 40 cm⁻¹ the fit can be off by tens of cm⁻¹, and can hide a weak instability.", "At 300 K its phonons are strongly damped. Heat then also shifts their frequencies, which is left out, and can change the value by a third or more. The widths and the four-phonon share may be too high, and the conductivity too low, since the crystal has stiff bonds, with phonons up to 1174 cm⁻¹, and where such bonds swing, as in a molecular ion, this method can overstate four-phonon scattering.", "A separate calculation of its harmonic spectrum, by frozen waves, found no imaginary mode at its own wavevectors."]}, "run_times": {"this_property": ["Drawing of randomly displaced supercells: 3 s on 4 vCPUs (Intel Xeon).", "r²SCAN single point, 48 runs: from 8 s (120 atoms, 2 k-points) to 29 s (120 atoms, 2×2×2 k-mesh) on 16 vCPUs (AMD EPYC), summing to 10 min.", "r²SCAN single point, 14 runs: from 18 s to 22 s (both of those: 72 atoms, 4 k-points) on 4 vCPUs (AMD EPYC), summing to 4.6 min.", "r²SCAN DFPT permittivity and Born charges with their ground state (24 atoms, 36 k-points, further k-points of its own for the field's response): 33 s on 16 vCPUs (Intel Xeon).", "phono3py and FourPhonon, phonon Boltzmann transport with three-phonon scattering and randomly sampled four-phonon processes, after a fit of force constants to given forces (24 atoms, 245 three-phonon q-points): 5.7 min on 16 vCPUs (AMD EPYC).", "Together these used 4.7 vCPU-hours."]}}